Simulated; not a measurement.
{"formula": "C8H24Cl2N2Si4", "space_group": "P2_1/c", "property": "Bader charges", "method": {"name": "r²SCAN+rVV10, with Bader's analysis of the density", "program": "our DFT code", "known_error": "In our tests on over 100 crystals, our DFT code's and VASP's mean charges of an element differed by 0.01 e in the median, and by about 0.3 e at most, in perchlorates, where our DFT code's match a calculation with all the electrons."}, "notes": ["A Bader charge is not an oxidation state: in a salt it's usually smaller, and in an alloy it also counts how the atoms share the space.", "Our own script averages the atoms' charges, and gives any maximum of the density on a bond between two like atoms of a non-metal or metalloid to those atoms.", "The remaining notes are on the crystal's structure and ground state.", "In a crystal of molecules, the gap in r²SCAN+rVV10 was typically 35 to 45% narrower than by G₀W₀ in our tests."], "caution": "The crystal's structure or ground state is in some doubt; see the notes after the results.", "structure": {"cell": {"a": 6.179, "b": 13.16, "c": 11.463, "beta": 113.13}, "sites": [["N", "4e", 0.1587, 0.0057, 0.1062], ["H", "4e", 0.0169, 0.7464, 0.6204], ["H", "4e", 0.236, 0.2641, 0.5206], ["H", "4e", 0.2063, 0.1576, 0.8897], ["H", "4e", 0.1389, 0.7008, 0.3526], ["H", "4e", 0.3601, 0.1913, 0.2958], ["H", "4e", 0.3344, 0.5962, 0.4061], ["H", "4e", 0.3641, 0.7028, 0.5059], ["H", "4e", 0.3817, 0.1051, 0.5846], ["H", "4e", 0.3735, 0.1117, 0.7363], ["H", "4e", 0.4047, 0.6781, 0.7948], ["H", "4e", 0.3907, 0.6369, 0.2208], ["H", "4e", 0.4261, 0.625, 0.0758], ["Si", "4e", 0.0344, 0.5934, 0.4984], ["Si", "4e", 0.3183, 0.0055, 0.2652], ["C", "4e", 0.1107, 0.1923, 0.9419], ["C", "4e", 0.2375, 0.6535, 0.435], ["C", "4e", 0.4798, 0.1263, 0.3212], ["C", "4e", 0.4913, 0.1084, 0.6859], ["Cl", "4e", 0.0865, 0.5053, 0.8597]], "relaxed_in": "r²SCAN+rVV10", "starting_structure": "a measured one from the Crystallography Open Database"}, "values": {"mean_charges_e": {"N": -2.39, "H": 0.03, "Si": 3.04, "C": -0.82, "Cl": -0.8}, "mean_basin_volumes_Å3": {"N": 19.3, "H": 7.3, "Si": 4.1, "C": 14.5, "Cl": 35.4}}, "ground_state": {"method": "r²SCAN+rVV10", "program": "our DFT code", "energy_above_hull_meV_per_atom": 29, "magnetic_order": "none"}, "notes_on_the_results": {"notes": ["The basins leave out 3% of the cell, where the density is under 0.001 electrons per bohr³.", "The remaining notes are on the crystal's structure and ground state.", "The crystal's relaxation moved far from the starting structure.", "Its volume ends 6% smaller than in the measured structure from which it began. The calculation leaves out thermal and zero-point expansion."]}, "run_times": {"this_property": ["Our DFT code, r²SCAN+rVV10 single point with Bader charges (80 atoms, 48 k-points): 36 s on 16 vCPUs (Intel Xeon)."]}}